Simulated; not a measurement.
{"formula": "K2MgHgI6", "space_group": "P1", "property": "relaxed structure and formation energy", "method": {"name": "r²SCAN+rVV10", "program": "our DFT code"}, "notes": ["The values with spin–orbit coupling rest on a further run, with no atom moved. All the others leave it out. In our tests on six compounds, our DFT code and VASP differed by 0.01 eV per atom on average in the coupling's effect on the formation energy.", "The hull is built from a list of measured and predicted phases of these elements, in the same method. Most of those were relaxed by a learned potential and then loosely by DFT, which in a few left the potential's cell as it was.", "A label such as K1 counts that element's sites, in the structure's order.", "The formation energy is relative to bcc K, hcp Mg, solid Hg and solid I₂.", "Our list of phases has no other structure of this formula, so none was compared.", "The gap of a halide in r²SCAN+rVV10 is typically 25 to 35% too narrow, by our tests.", "With spin–orbit coupling a gap in r²SCAN+rVV10 is usually too narrow, so it needn't be nearer the real one than the gap without."], "caution": "Some of these results are doubtful; see the notes after them.", "structure": {"cell": {"a": 6.841, "b": 8.011, "c": 8.786, "alpha": 89.19, "beta": 78.08, "gamma": 65.71}, "sites": [["K", "1a", 0, 0, 0], ["K", "1a", 0.1978, 0.3024, 0.4689], ["Mg", "1a", 0.7442, 0.5688, 0.1496], ["Hg", "1a", 0.3784, 0.4314, 0.7993], ["I", "1a", 0.1804, 0.7263, 0.6414], ["I", "1a", 0.1605, 0.5579, 0.138], ["I", "1a", 0.4859, 0.0685, 0.7471], ["I", "1a", 0.4658, 0.9239, 0.2007], ["I", "1a", 0.7932, 0.4423, 0.8439], ["I", "1a", 0.7394, 0.3032, 0.343]], "relaxed_in": "r²SCAN+rVV10", "before_relaxation": {"source": "a calculated one from the Alexandria database", "space_group": "P1", "cell": {"a": 7.002, "b": 8.372, "c": 9.878, "alpha": 77.21, "beta": 82.1, "gamma": 66.45}, "sites": [["K", "1a", 0, 0, 0], ["K", "1a", 0.3237, 0.1474, 0.3885], ["Mg", "1a", 0.778, 0.533, 0.1054], ["Hg", "1a", 0.1555, 0.5205, 0.7649], ["I", "1a", 0.0584, 0.8719, 0.6625], ["I", "1a", 0.1862, 0.5188, 0.0862], ["I", "1a", 0.4106, 0.1891, 0.7236], ["I", "1a", 0.5236, 0.8645, 0.1458], ["I", "1a", 0.743, 0.4765, 0.8446], ["I", "1a", 0.8017, 0.2349, 0.2964]]}}, "values": {"formation_energy_eV_per_atom": -1.104, "energy_above_hull_meV_per_atom": 43, "cohesive_energy_eV_per_atom": 2.42, "band_gap_eV": 2.58, "gap_is_direct": true, "least_direct_gap_eV": 2.58, "density_g_per_cm3": 4.13, "volume_Å3_per_atom": 42.81, "magnetic_order": "none", "formation_energy_with_spin_orbit_eV_per_atom": -1.093, "band_gap_with_spin_orbit_eV": 2.36, "least_direct_gap_with_spin_orbit_eV": 2.36, "dimensions_of_bonding": 3, "is_polar": true, "nearest_neighbours_Å": {"Mg–I": 2.67, "Hg–I": 2.71, "K–I": 3.46}, "neighbours": {"K1": "7 I at 3.53 to 4.00 Å [1 more I at 4.38 Å]", "K2": "7 I at 3.46 to 3.69 Å and 1 Hg at 3.69 Å", "Mg": "4 I (1 at 2.67, 1 at 2.71 and 2 at 2.79 Å) [MgI₄ tetrahedron, angles 101 to 126°]", "Hg": "4 I at 2.71 to 3.02 Å [HgI₄, with angles of 91 to 132°]", "I1 and I3": "1 Hg at 2.71 to 2.72 Å and 2 K at 3.49 to 3.83 Å", "I2 and I5": "1 Mg at 2.79 Å, 1 Hg at 2.98 to 3.02 Å and 2 K at 3.52 to 3.68 Å", "I4 and I6": "1 Mg at 2.67 to 2.71 Å and 3 K at 3.46 to 4.00 Å"}, "lowest_mixture_of_other_formulas": [{"formula": "K3Hg2I7", "space_group": "Pmc2_1", "share_of_atoms": 0.6, "formation_energy_eV_per_atom": -1.018, "structure_is_by_analogy": true}, {"formula": "KMgI3", "space_group": "Pnma", "share_of_atoms": 0.25, "formation_energy_eV_per_atom": -1.411, "structure_is_from": "Alexandria"}, {"formula": "MgI2", "space_group": "P-3m1", "share_of_atoms": 0.15, "formation_energy_eV_per_atom": -1.223, "structure_is_from": "the Materials Project"}], "energy_above_that_mixture_meV_per_atom": 43}, "notes_on_the_results": {"notes": ["DFT reaches this structure both by itself and after a learned potential has taken the relaxation's first steps. No distortion of lower symmetry was looked for, except any that an order of spins or orbitals brings, so the crystal may be unstable against one.", "The crystal's relaxation moved far from the starting structure.", "Through its 4 I, Mg shares corners with 2 Hg. Through its 4 I, Hg shares corners with 2 Mg. That count leaves out K.", "No moments survive from a start with parallel spins.", "The band gap is direct, at Γ."], "on_the_method": {"known_error": "On compounds with a large volume per atom in our tests, it missed measured formation enthalpies by 0.06 eV per atom and volumes by 1.7% on average. Its competing phases and elements may have used any of our builds. Put on one zero, their energies agreed within 0.13 meV per atom in nine of ten, but about one magnetic run in fifty ended in another state."}}, "run_times": {"relaxation_and_ground_state": ["The learned potential PET-MAD, first guess at the structure, which DFT may not use (10 atoms): 10 s on 4 vCPUs (AMD EPYC).", "Our DFT code, r²SCAN+rVV10 single point (10 atoms, 24 k-points, spin-polarised): 17 s on 16 vCPUs (Intel Xeon).", "Our DFT code, r²SCAN+rVV10 single point, 2 runs (10 atoms, 18 k-points): 14 s and 30 s (spin-polarised) on 4 vCPUs (Intel Xeon).", "Our DFT code, r²SCAN+rVV10 relaxation, 5 runs (10 atoms): from 10 s (18 k-points, 2 steps) to 27 s (18 k-points, 12 steps) on 16 vCPUs (Intel Xeon), summing to 1.7 min.", "Our DFT code, r²SCAN+rVV10 single point with band energies (10 atoms, 24 k-points, bands at 116 k-points): 36 s on 16 vCPUs (Intel Xeon).", "Our DFT code, r²SCAN+rVV10 single point with band energies (10 atoms, 24 k-points, bands at 14 k-points): 23 s on 4 vCPUs (Intel Xeon).", "Our DFT code, r²SCAN+rVV10+SOC single point with band energies, 2 runs (10 atoms, 18 k-points): 18 s (bands at 11 k-points) and 29 s (with a search for the band edges over many further k-points) on 16 vCPUs.", "Together these used 60 vCPU-minutes."]}}